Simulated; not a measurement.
{"formula": "La2NiSe", "space_group": "Cmcm", "property": "Bader charges", "method": {"name": "r²SCAN+rVV10, with Bader's analysis of the density", "program": "our DFT code", "known_error": "In our tests on over 100 crystals, our DFT code's and VASP's mean charges of an element differed by 0.01 e in the median, and by about 0.3 e at most, in perchlorates, where our DFT code's match a calculation with all the electrons."}, "notes": ["Sites are numbered by element in the order of the structure's list, and are given only where an element's atoms differ by 0.05 e or more.", "A Bader charge is not an oxidation state: in a salt it's usually smaller, and in an alloy it also counts how the atoms share the space.", "Our own script averages the atoms' charges, and gives any maximum of the density on a bond between two like atoms of a non-metal or metalloid to those atoms.", "Electrons between the atoms, as in an electride, count as an atom's unless the density has a maximum there."], "values": {"mean_charges_e": {"La": 1.34, "Ni": -1.2, "Se": -1.48}, "charges_of_unlike_sites_e": {"La1": 1.2, "La2": 1.48}, "mean_basin_volumes_Å3": {"La": 24.2, "Ni": 23.7, "Se": 31.2}}, "structure": {"cell": {"a": 4.059, "b": 23.199, "c": 4.389}, "sites": [["La", "4c", 0, 0.0583, 0.25], ["La", "4c", 0, 0.3203, 0.25], ["Ni", "4c", 0, 0.4666, 0.25], ["Se", "4c", 0, 0.1895, 0.25]], "relaxed_in": "r²SCAN+rVV10", "starting_structure": "a calculated one from the Alexandria database"}, "ground_state": {"method": "r²SCAN+rVV10", "program": "our DFT code", "energy_above_hull_meV_per_atom": 72, "magnetic_order": "none"}, "run_times": {"this_property": ["Our DFT code, r²SCAN+rVV10 single point with Bader charges (8 atoms, 480 k-points): 16 s on 16 vCPUs (AMD EPYC)."]}}